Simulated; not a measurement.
{"formula": "K6BaCl8", "space_group": "Fm-3m", "property": "orbital make-up of the electronic states", "method": {"name": "r²SCAN+rVV10, with Löwdin's projections of the states", "program": "our DFT code", "known_error": "In our tests on 61 crystals, our DFT code and VASP agreed within 0.05 eV on a centre and 1 point on a share nine times in ten, but another choice of orbitals often changes a share by 10 to 60% of itself, and typically moves a centre by 0.1 eV, or by 0.3 for an early metal's d and 0.7 for a metal's p."}, "notes": ["Our DFT code projects the states on free atoms' orbitals, made orthogonal by Löwdin's method, and our own script averages over energy, so counts and shares are approximate.", "A shell's centre is the mean energy of the middle 80% of its filled states, over all its element's atoms, and its marks are the means around their 10% and 90% points. Its count includes its share of the bonds, so a formally empty shell has one too.", "Energies are from the valence-band top, and states are counted down to −17 eV. A shell may have gaps between its marks, so its centre is a mean and needn't be a level. Weight in a distant band can pull a mark far out, and the centre too.", "The shares of the highest filled and the lowest empty state are means over any states that are degenerate with them. Those within 0.3 eV can differ, since a flatter band nearby can outweigh that state.", "The empty d shell of Ba is projected on for the shares, and not for the counts.", "The d shell of Ba is wide enough to take in part of the neighbours' states, so its weight in the filled states can be too high.", "These states are calculated without spin–orbit coupling, which would split Ba 5p.", "The remaining notes are on the crystal's structure and ground state.", "The gap of a halide in r²SCAN+rVV10 is typically 25 to 35% too narrow, by our tests."], "caution": "Some of these results are doubtful; see the notes after them.", "values": {"filled_shells": {"K 3p": {"electrons_per_atom": 6.0, "centre_eV": -10.85, "lower_mark_eV": -10.9, "upper_mark_eV": -10.7}, "Ba 5p": {"electrons_per_atom": 6.0, "centre_eV": -9.82, "lower_mark_eV": -10.6, "upper_mark_eV": -9.6}, "Cl 3p": {"electrons_per_atom": 5.8, "centre_eV": -0.44, "lower_mark_eV": -0.9, "upper_mark_eV": -0.1}}, "shares_within_0.3_eV_of_the_valence_band_top_percent": {"Cl 3p": 98, "the rest": 2}, "shares_within_0.3_eV_of_the_conduction_band_bottom_percent": {"Cl 3p": 2, "the rest": 98}, "shares_of_the_highest_filled_state_percent": {"Cl 3p": 97, "the rest": 3}, "shares_of_the_lowest_empty_state_percent": {"the rest": 100}}, "structure": {"cell": {"a": 12.573}, "sites": [["K", "24d", 0, 0.25, 0.25], ["Ba", "4a", 0, 0, 0], ["Cl", "8c", 0.25, 0.25, 0.25], ["Cl", "24e", 0.2401, 0, 0]], "relaxed_in": "r²SCAN+rVV10", "starting_structure": "a calculated one from the Alexandria database"}, "ground_state": {"method": "r²SCAN+rVV10", "program": "our DFT code", "energy_above_hull_meV_per_atom": 50, "magnetic_order": "none"}, "notes_on_the_results": {"notes": ["The highest energy at which K 3p holds most of the states is −10.59 eV, and the next band begins 0.75 eV above that. The highest energy at which Ba 5p holds most of the states is −9.74 eV, and the next band begins 8.60 eV above that.", "The rest of the states lies in shells that aren't named, such as most elements' outer s, or in no orbital, as between the atoms. At the conduction-band bottom it is so large that the named shells are a poor description. Most metals' empty p shells aren't projected on, so their neighbours' counts and shares take in part of that weight."]}, "run_times": {"this_property": ["Our DFT code, r²SCAN+rVV10 single point with density of states, 2 runs (15 atoms, 4×4×4 k-mesh, 8×8×8 k-mesh for the density of states): 23 to 31 s each on 16 vCPUs (Intel Xeon).", "Of these, the runs added for the analysis of the shells (methods run: r²SCAN+rVV10) used 6.1 vCPU-minutes.", "Of these, the runs added for the analysis of the band edges (methods run: r²SCAN+rVV10) used 8.3 vCPU-minutes.", "A calculation may also rest on runs that weren't added for it."]}}